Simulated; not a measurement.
{"material": "Dy on CdTe(110)", "family": "semiconductors under one contact", "design": {"semiconductor": "CdTe", "face": "(110)", "contact": "Dy"}, "name": "Dy on CdTe(110)", "semiconductor": "CdTe", "semiconductor_face": "(110)", "contact": "Dy", "contact_structure": "hcp", "contact_space_group": "P6_3/mmc", "spin": "none, so any magnetic order is left out", "terminating_element": null, "segregated_element": null, "method": "Periodic cells of alternating semiconductor and contact, each with two interfaces and its own orientation of the contact, which takes the strain. The learned potential PET-MAD chose each cell's endings and arrangement. Our DFT code then relaxed all but the semiconductor's middle in r²SCAN (PAW, 480 eV). A barrier joins r²SCAN's Fermi level to the bulk's HSE06 band edges through the electrostatic potential in that middle, with spin–orbit coupling in the valence edge. It and the interface energy are means of the cell's two interfaces. The interface energy is against the bulk semiconductor and the strained contact, whose strain energy is the learned potential's, at the chemical potentials given, which are in the middle of any range that is left free, and against the pure element for any added atoms. That with no reservoir has each cell at the potentials that favour it least, of those that the two crystals allow. A relaxation has settled once its forces are under 0.12 eV/Å and the next step promises under 0.03 eV, or once they are under 0.35 eV/Å and two steps have gained under 0.03 eV.", "check_against_measurements": {"summary": "The calculated electron barriers were compared with 84 published values, for cleanly laid metals and a few silicides on 16 semiconductors, and their difference between two semiconductors under one contact was 0.42 eV off (root mean square), or 0.38 eV without two partly finished cases. Diamond, SiC, GaN and ZnO were then set aside, as their barriers had been 0.6 to 1.2 eV off in separate checks of changing the contact, and on the other eleven it was 0.30 eV off, against 0.58 eV for predicting none, with barriers that were 0.16 eV too low on average, and nearly 0.4 eV on ZnS, ZnTe and CdTe. The difference between two contacts on one III–V crystal was worse than predicting none, and so was that between two nitrides or other such compounds on Si or Ge. On Ge, counting a later comparison, six of the seven contacts that were calculated under 0.35 eV measure 0.49 to 0.60. The ordered alloys, InAs, GaSb, AlSb, AlP, BP, BAs, BeTe, CdSe, the polar faces of CdS, compound contacts on any of these but Si and Ge, hole barriers, interface energies and the effect of changing the face are unchecked.", "properties": {"electron barrier": {"bar": "missed, with an error in a change of 0.42 eV, against a bar of 0.40 and 1.50 for predicting no change, once two partly finished cases are counted", "least_change_taken_as_resolved": "0.45 eV"}}, "failed": {"a barrier's change between two contacts on one III–V crystal": "an error in a change of 0.22 eV, against a bar of 0.40 and 0.17 for predicting no change", "a barrier's change between two nitrides or other such compounds on Si or Ge": "an error in a change of 0.36 eV, against a bar of 0.40 and 0.26 for predicting no change"}}, "known_limit": "Where our DFT code holds a lanthanide's 4f shell in the core, it uses pslibrary's PAW files with an added f projector. That projector was set by agreement with VASP, so a repeat in VASP isn't wholly independent.", "notes": ["the 4f electrons of Dy are held in the core, as for a trivalent atom", "every interface is clean and at 0 K; the search lets the outer 3 to 4 Å of each crystal mix, which for a reactive metal can take up most or all of the contact, as that may be only 11 Å thick", "the search is short and can miss the lowest arrangement, and the barriers have no image lowering or band bending", "the k-mesh is shifted to leave out the zone's centre, so states at a band's very edge aren't sampled; a negative barrier means that the Fermi level lies in the band, and its size is rough", "VASP supplied the band edges' small steps from the k-mesh to the true extrema, and the spin–orbit shift", "the learned potential was given Y in place of Dy"], "caution": "Some of these results are doubtful; see the notes after them.", "electron_barrier_eV": -0.12, "hole_barrier_eV": 1.37, "hse06_band_gap_eV": 1.24, "interface_energy_J_per_m2": -2.11, "interface_energy_with_no_reservoir_J_per_m2": -1.8, "values_are": "means over the cells", "cells_without_a_result": 0, "barrier_standard_error_eV": 0.17, "barrier_standard_error_is": "from the difference between a cell's two interfaces", "chemical_potentials_against_the_elements_eV": {"Cd": -0.57, "Te": -0.57, "Dy": 0.0}, "cells": [{"contact_face": "(10-10)", "contact_strains_percent": [4.3, -4.2], "area_angstrom2": 60.9, "formula": "Cd24Dy27Te29", "electron_barrier_eV": -0.04, "hole_barrier_eV": 1.28, "interface_energy_J_per_m2": -2.3, "rough_electron_barriers_at_the_semiconductors_upper_and_lower_faces_from_the_field_in_its_middle_eV": [0.29, -0.36], "k_mesh": [4, 4, 1], "largest_force_eV_per_angstrom": 0.084, "relaxation_settled": true, "thickest_mixed_layer_angstrom": 8.3, "contact_atoms": 27, "contact_atoms_over_3.6_angstrom_from_the_semiconductors": 1, "structure_from_the_learned_potential": {"lattice_angstrom": [[0.0, 6.561, 0.0], [-9.278, 0.0, 0.0], [-5.735, -0.013, 43.652]], "species": ["Dy", "Dy", "Dy", "Te", "Te", "Dy", "Dy", "Te", "Te", "Dy", "Cd", "Cd", "Dy", "Dy", "Te", "Te", "Te", "Te", "Cd", "Cd", "Te", "Te", "Cd", "Cd", "Te", "Te", "Cd", "Cd", "Te", "Te", "Cd", "Cd", "Te", "Te", "Cd", "Cd", "Te", "Te", "Cd", "Cd", "Te", "Te", "Cd", "Cd", "Te", "Te", "Cd", "Cd", "Cd", "Cd", "Te", "Te", "Dy", "Te", "Te", "Cd", "Te", "Dy", "Dy", "Cd", "Dy", "Te", "Cd", "Dy", "Cd", "Dy", "Dy", "Dy", "Dy", "Te", "Dy", "Dy", "Dy", "Dy", "Dy", "Dy", "Dy", "Dy", "Dy", "Dy"], "cartesian_positions_angstrom": [[-5.795, 0.366, -20.104], [-3.56, 1.751, -22.358], [-2.796, 1.695, -18.939], [-9.569, 2.987, -17.465], [-6.324, 5.347, -17.209], [-1.829, 1.236, -15.421], [-8.583, 4.586, -14.923], [-2.345, 4.654, -14.648], [-7.899, 1.095, -14.399], [-5.164, 5.904, -14.258], [-4.62, 2.484, -14.58], [-1.315, 0.399, -12.499], [-6.678, 2.957, -12.23], [-2.625, 3.128, -12.005], [-9.195, 4.545, -11.599], [-4.789, 5.117, -11.352], [-2.287, 1.68, -9.326], [-6.965, 1.722, -9.416], [-9.207, 6.552, -9.277], [-4.652, 0.147, -8.977], [-4.649, 4.859, -6.907], [0.004, 4.926, -6.993], [-2.289, 3.278, -6.925], [-6.995, 3.246, -6.959], [-2.32, 1.64, -4.639], [-6.959, 1.64, -4.639], [0.0, 0.0, -4.639], [-4.639, 0.0, -4.639], [0.0, 4.92, -2.32], [-4.639, 4.92, -2.32], [-6.959, 3.28, -2.32], [-2.32, 3.28, -2.32], [-6.959, 1.64, 0.0], [-2.32, 1.64, 0.0], [-4.639, 0.0, 0.0], [0.0, 0.0, 0.0], [-4.639, 4.92, 2.32], [0.0, 4.92, 2.32], [-2.32, 3.28, 2.32], [-6.959, 3.28, 2.32], [-2.32, 1.64, 4.639], [-6.959, 1.64, 4.639], [0.0, 0.0, 4.639], [-4.639, 0.0, 4.639], [0.005, 5.014, 7.078], [-4.647, 4.764, 6.829], [-7.057, 3.246, 6.942], [-2.216, 3.284, 6.93], [-4.745, 0.026, 8.844], [-9.215, -0.029, 9.506], [-6.939, 1.779, 9.373], [-2.412, 1.654, 9.305], [-4.559, 2.195, 11.488], [-0.762, 4.707, 11.704], [-5.074, 5.412, 11.515], [-1.384, 1.281, 12.247], [-6.94, 2.402, 13.273], [-7.7, 5.989, 13.234], [-3.016, 5.621, 13.776], [-3.375, 2.4, 14.496], [-9.592, 3.03, 14.463], [-5.566, 5.642, 15.582], [-0.628, 6.671, 15.442], [-6.346, 2.04, 16.246], [-1.934, 4.237, 16.779], [-3.128, 7.48, 17.207], [-8.149, 4.979, 17.063], [-9.374, 1.955, 18.003], [-1.384, 5.307, 19.855], [-7.415, -0.15, 19.676], [-4.556, 4.444, 18.19], [-4.822, 5.794, 21.503], [-3.223, 8.712, 20.409], [-6.802, 3.186, 20.156], [-8.222, 5.228, 22.734], [-5.272, 2.584, 23.219], [-1.978, 3.679, 23.503], [-8.928, 4.968, 26.12], [-5.579, 6.005, 25.058], [-2.844, 2.086, 26.58]]}, "structure_relaxed_in_r2scan": {"lattice_angstrom": [[0.0, 6.561, 0.0], [-9.278, 0.0, 0.0], [-5.697, -0.176, 43.391]], "species": ["Dy", "Dy", "Dy", "Te", "Te", "Dy", "Dy", "Te", "Te", "Dy", "Cd", "Cd", "Dy", "Dy", "Te", "Te", "Te", "Te", "Cd", "Cd", "Te", "Te", "Cd", "Cd", "Te", "Te", "Cd", "Cd", "Te", "Te", "Cd", "Cd", "Te", "Te", "Cd", "Cd", "Te", "Te", "Cd", "Cd", "Te", "Te", "Cd", "Cd", "Te", "Te", "Cd", "Cd", "Cd", "Cd", "Te", "Te", "Dy", "Te", "Te", "Cd", "Te", "Dy", "Dy", "Cd", "Dy", "Te", "Cd", "Dy", "Cd", "Dy", "Dy", "Dy", "Dy", "Te", "Dy", "Dy", "Dy", "Dy", "Dy", "Dy", "Dy", "Dy", "Dy", "Dy"], "cartesian_positions_angstrom": [[-6.207, 0.542, -20.176], [-3.45, 2.002, -21.635], [-3.37, 1.417, -18.325], [-9.724, 3.023, -17.464], [-6.287, 5.574, -17.291], [-1.585, 1.107, -15.344], [-8.577, 4.776, -15.034], [-2.277, 4.665, -14.55], [-7.797, 1.004, -14.236], [-5.064, 6.006, -14.384], [-4.415, 2.505, -14.777], [-1.256, 0.355, -12.423], [-6.642, 3.051, -12.406], [-2.595, 3.101, -11.991], [-9.176, 4.505, -11.501], [-4.76, 5.104, -11.409], [-2.243, 1.605, -9.301], [-6.925, 1.72, -9.494], [-9.126, 6.494, -9.293], [-4.651, 0.117, -9.032], [-4.649, 4.853, -6.908], [0.03, 4.906, -6.96], [-2.289, 3.269, -6.969], [-6.979, 3.201, -7.032], [-2.32, 1.64, -4.639], [-6.959, 1.64, -4.639], [0.0, 0.0, -4.639], [-4.639, 0.0, -4.639], [0.0, 4.92, -2.32], [-4.639, 4.92, -2.32], [-6.959, 3.28, -2.32], [-2.32, 3.28, -2.32], [-6.959, 1.64, 0.0], [-2.32, 1.64, 0.0], [-4.639, 0.0, 0.0], [0.0, 0.0, 0.0], [-4.639, 4.92, 2.32], [0.0, 4.92, 2.32], [-2.32, 3.28, 2.32], [-6.959, 3.28, 2.32], [-2.32, 1.64, 4.639], [-6.959, 1.64, 4.639], [0.0, 0.0, 4.639], [-4.639, 0.0, 4.639], [0.089, 5.137, 7.146], [-4.546, 4.826, 6.808], [-6.998, 3.386, 6.872], [-2.094, 3.336, 6.989], [-4.742, 0.092, 8.848], [-8.662, -0.022, 9.838], [-6.63, 2.119, 9.349], [-2.392, 1.6, 9.261], [-4.347, 2.514, 11.488], [-1.237, 4.269, 11.863], [-5.085, 5.61, 11.582], [-1.11, 0.99, 11.879], [-7.028, 2.386, 13.232], [-7.941, 5.801, 12.97], [-2.993, 5.812, 13.866], [-3.641, 2.462, 14.845], [-9.88, 2.755, 14.388], [-5.65, 5.504, 15.42], [-0.518, 6.581, 15.585], [-6.571, 1.809, 16.163], [-1.706, 4.3, 16.803], [-3.312, 7.226, 17.315], [-8.0, 4.853, 17.187], [-9.53, 1.912, 18.094], [-1.529, 5.419, 19.901], [-7.812, -0.192, 19.755], [-4.421, 3.967, 17.732], [-5.029, 5.816, 21.007], [-3.048, 8.835, 20.41], [-6.612, 2.773, 19.806], [-8.241, 5.093, 22.582], [-5.567, 2.687, 22.954], [-2.058, 3.642, 23.503], [-8.832, 4.52, 25.964], [-5.712, 6.102, 24.853], [-3.13, 2.09, 26.525]]}}, {"contact_face": "(0001)", "contact_strains_percent": [4.3, -4.2], "area_angstrom2": 91.3, "formula": "Cd37Dy41Te42", "electron_barrier_eV": -0.21, "hole_barrier_eV": 1.45, "interface_energy_J_per_m2": -1.92, "rough_electron_barriers_at_the_semiconductors_upper_and_lower_faces_from_the_field_in_its_middle_eV": [-0.32, -0.1], "k_mesh": [4, 2, 1], "largest_force_eV_per_angstrom": 0.089, "relaxation_settled": true, "thickest_mixed_layer_angstrom": 5.9, "contact_atoms": 41, "contact_atoms_over_3.6_angstrom_from_the_semiconductors": 10, "structure_from_the_learned_potential": {"lattice_angstrom": [[0.0, 6.561, 0.0], [-13.917, 0.0, 0.0], [1.571, 3.126, 43.568]], "species": ["Dy", "Dy", "Dy", "Dy", "Dy", "Dy", "Dy", "Dy", "Cd", "Te", "Dy", "Dy", "Dy", "Dy", "Dy", "Dy", "Te", "Te", "Te", "Cd", "Dy", "Cd", "Te", "Cd", "Dy", "Dy", "Te", "Te", "Cd", "Te", "Cd", "Te", "Te", "Cd", "Cd", "Te", "Te", "Te", "Cd", "Cd", "Cd", "Te", "Te", "Te", "Cd", "Cd", "Cd", "Te", "Te", "Te", "Cd", "Cd", "Cd", "Te", "Te", "Te", "Cd", "Cd", "Cd", "Te", "Te", "Te", "Cd", "Cd", "Cd", "Te", "Te", "Te", "Cd", "Cd", "Cd", "Te", "Te", "Te", "Cd", "Cd", "Cd", "Te", "Cd", "Te", "Cd", "Cd", "Te", "Cd", "Dy", "Cd", "Te", "Dy", "Cd", "Dy", "Cd", "Te", "Te", "Te", "Dy", "Dy", "Dy", "Dy", "Te", "Dy", "Te", "Te", "Te", "Cd", "Dy", "Dy", "Dy", "Dy", "Dy", "Dy", "Dy", "Dy", "Dy", "Dy", "Dy", "Dy", "Dy", "Dy", "Dy", "Dy"], "cartesian_positions_angstrom": [[-11.179, 2.016, -20.073], [-9.79, 4.715, -18.04], [-2.553, 5.694, -19.207], [-4.377, 2.327, -19.052], [-7.879, 2.035, -19.264], [-6.335, 5.201, -19.296], [-0.74, 2.198, -19.475], [-12.892, 5.487, -19.725], [-12.818, 3.502, -17.405], [-7.571, 0.029, -16.754], [-2.15, 3.574, -16.593], [-0.159, 0.218, -16.5], [-10.54, 1.528, -16.735], [-4.171, 0.129, -16.053], [-6.637, 3.108, -16.175], [-12.828, 3.722, -14.394], [-1.634, 1.888, -14.115], [-9.22, 3.33, -14.501], [-11.856, 0.334, -14.146], [-1.796, 5.4, -14.16], [-8.717, 6.6, -13.917], [-4.421, 4.047, -14.288], [-5.82, 1.042, -13.527], [-11.251, 3.453, -11.753], [-6.627, 3.513, -12.008], [-13.839, 1.6, -11.58], [-8.969, 5.204, -11.256], [-0.556, 4.96, -11.538], [-3.649, 4.739, -11.617], [-2.356, 1.68, -9.58], [-4.76, 6.298, -9.605], [-11.778, 1.539, -9.251], [-6.792, 1.87, -9.409], [-9.154, 0.332, -8.999], [-0.327, -0.165, -8.871], [-0.074, 4.702, -6.784], [-9.252, 4.932, -6.96], [-4.592, 5.001, -7.017], [-11.558, 3.278, -6.944], [-6.857, 3.338, -6.908], [-2.467, 3.114, -7.062], [-11.598, 1.64, -4.639], [-6.959, 1.64, -4.639], [-2.32, 1.64, -4.639], [-9.278, 0.0, -4.639], [-4.639, 0.0, -4.639], [0.0, 0.0, -4.639], [-9.278, 4.92, -2.32], [-4.639, 4.92, -2.32], [0.0, 4.92, -2.32], [-6.959, 3.28, -2.32], [-2.32, 3.28, -2.32], [-11.598, 3.28, -2.32], [-6.959, 1.64, 0.0], [-2.32, 1.64, 0.0], [-11.598, 1.64, 0.0], [-4.639, 0.0, 0.0], [0.0, 0.0, 0.0], [-9.278, 0.0, 0.0], [-4.639, 4.92, 2.32], [0.0, 4.92, 2.32], [-9.278, 4.92, 2.32], [-2.32, 3.28, 2.32], [-11.598, 3.28, 2.32], [-6.959, 3.28, 2.32], [-2.32, 1.64, 4.639], [-11.598, 1.64, 4.639], [-6.959, 1.64, 4.639], [0.0, 0.0, 4.639], [-9.278, 0.0, 4.639], [-4.639, 0.0, 4.639], [-0.0, 4.888, 6.94], [-9.27, 4.943, 7.085], [-4.673, 5.041, 7.018], [-11.554, 3.314, 6.873], [-6.92, 3.33, 6.902], [-2.408, 3.385, 6.799], [-2.453, 1.676, 9.048], [-0.115, 0.146, 9.047], [-11.606, 1.599, 9.319], [-4.712, 6.471, 9.622], [-9.857, 5.727, 9.796], [-6.478, 2.397, 9.794], [-7.054, 5.037, 10.701], [-3.778, 3.696, 10.83], [-11.676, 3.83, 11.279], [-1.038, 5.144, 11.402], [-12.04, 0.326, 12.114], [-0.26, 2.548, 12.581], [-6.419, 0.84, 12.502], [-9.234, 5.417, 12.639], [-3.356, 1.578, 12.93], [-9.35, 2.078, 12.878], [-5.027, 4.791, 13.439], [-1.426, 6.224, 14.2], [-11.623, 3.664, 14.445], [-7.616, 3.878, 14.803], [-3.877, 3.013, 15.606], [-12.513, 0.22, 15.217], [-9.467, 0.316, 15.478], [-6.525, 1.117, 15.636], [-0.745, 3.555, 15.873], [-3.213, 0.173, 16.636], [-9.843, 3.933, 16.849], [-12.685, 5.002, 17.95], [-5.887, 5.437, 17.897], [-1.142, 1.63, 18.434], [-7.793, 2.257, 18.266], [-11.568, 1.742, 17.947], [-2.329, 4.774, 18.748], [-4.552, 2.203, 18.964], [-9.189, 5.84, 19.067], [-7.702, 7.458, 21.917], [-6.701, 4.002, 21.162], [-11.728, 6.556, 21.049], [-10.118, 3.121, 20.667], [-1.164, 6.585, 21.615], [-13.446, 3.312, 21.102], [-4.454, 6.371, 21.311], [-2.965, 3.21, 21.721]]}, "structure_relaxed_in_r2scan": {"lattice_angstrom": [[0.0, 6.561, 0.0], [-13.917, 0.0, 0.0], [1.588, 3.098, 43.386]], "species": ["Dy", "Dy", "Dy", "Dy", "Dy", "Dy", "Dy", "Dy", "Cd", "Te", "Dy", "Dy", "Dy", "Dy", "Dy", "Dy", "Te", "Te", "Te", "Cd", "Dy", "Cd", "Te", "Cd", "Dy", "Dy", "Te", "Te", "Cd", "Te", "Cd", "Te", "Te", "Cd", "Cd", "Te", "Te", "Te", "Cd", "Cd", "Cd", "Te", "Te", "Te", "Cd", "Cd", "Cd", "Te", "Te", "Te", "Cd", "Cd", "Cd", "Te", "Te", "Te", "Cd", "Cd", "Cd", "Te", "Te", "Te", "Cd", "Cd", "Cd", "Te", "Te", "Te", "Cd", "Cd", "Cd", "Te", "Te", "Te", "Cd", "Cd", "Cd", "Te", "Cd", "Te", "Cd", "Cd", "Te", "Cd", "Dy", "Cd", "Te", "Dy", "Cd", "Dy", "Cd", "Te", "Te", "Te", "Dy", "Dy", "Dy", "Dy", "Te", "Dy", "Te", "Te", "Te", "Cd", "Dy", "Dy", "Dy", "Dy", "Dy", "Dy", "Dy", "Dy", "Dy", "Dy", "Dy", "Dy", "Dy", "Dy", "Dy", "Dy"], "cartesian_positions_angstrom": [[-11.265, 2.118, -20.05], [-9.821, 4.719, -18.097], [-2.562, 5.638, -19.222], [-4.425, 2.319, -19.107], [-7.906, 2.119, -19.258], [-6.344, 5.256, -19.323], [-0.834, 2.197, -19.482], [-12.856, 5.538, -19.625], [-12.998, 3.476, -17.397], [-7.635, 0.121, -16.855], [-2.321, 3.594, -16.58], [-0.24, 0.26, -16.522], [-10.712, 1.46, -16.832], [-4.318, 0.142, -16.169], [-6.632, 3.252, -16.135], [-12.752, 3.812, -14.417], [-1.546, 1.949, -14.118], [-9.5, 3.574, -14.98], [-11.78, 0.34, -14.142], [-1.761, 5.39, -14.204], [-8.597, 6.353, -14.031], [-4.647, 4.448, -14.108], [-5.898, 1.327, -13.588], [-11.157, 3.363, -11.813], [-6.235, 3.573, -11.572], [-13.76, 1.588, -11.675], [-8.839, 5.034, -11.311], [-0.379, 4.944, -11.498], [-3.309, 4.636, -11.619], [-2.329, 1.656, -9.603], [-4.823, 6.067, -9.695], [-11.712, 1.521, -9.268], [-6.767, 1.714, -9.231], [-9.158, 0.213, -9.084], [-0.266, -0.144, -8.893], [-0.056, 4.712, -6.783], [-9.248, 4.912, -6.939], [-4.548, 4.973, -6.958], [-11.552, 3.263, -6.983], [-6.833, 3.354, -6.908], [-2.438, 3.084, -7.12], [-11.598, 1.64, -4.639], [-6.959, 1.64, -4.639], [-2.32, 1.64, -4.639], [-9.278, 0.0, -4.639], [-4.639, 0.0, -4.639], [0.0, 0.0, -4.639], [-9.278, 4.92, -2.32], [-4.639, 4.92, -2.32], [0.0, 4.92, -2.32], [-6.959, 3.28, -2.32], [-2.32, 3.28, -2.32], [-11.598, 3.28, -2.32], [-6.959, 1.64, 0.0], [-2.32, 1.64, 0.0], [-11.598, 1.64, 0.0], [-4.639, 0.0, 0.0], [0.0, 0.0, 0.0], [-9.278, 0.0, 0.0], [-4.639, 4.92, 2.32], [0.0, 4.92, 2.32], [-9.278, 4.92, 2.32], [-2.32, 3.28, 2.32], [-11.598, 3.28, 2.32], [-6.959, 3.28, 2.32], [-2.32, 1.64, 4.639], [-11.598, 1.64, 4.639], [-6.959, 1.64, 4.639], [0.0, 0.0, 4.639], [-9.278, 0.0, 4.639], [-4.639, 0.0, 4.639], [0.005, 4.89, 6.922], [-9.254, 4.953, 7.085], [-4.681, 5.069, 7.021], [-11.54, 3.314, 6.917], [-6.898, 3.318, 6.959], [-2.421, 3.404, 6.827], [-2.443, 1.667, 9.027], [-0.105, 0.118, 9.087], [-11.627, 1.601, 9.318], [-4.759, 6.503, 9.707], [-10.015, 5.629, 9.831], [-6.48, 2.418, 9.83], [-7.162, 5.078, 10.675], [-3.774, 3.678, 10.844], [-11.745, 3.837, 11.295], [-1.078, 5.139, 11.425], [-12.012, 0.284, 12.16], [-0.266, 2.47, 12.457], [-6.43, 0.801, 12.602], [-9.241, 5.446, 12.715], [-3.36, 1.535, 12.876], [-9.323, 2.079, 12.868], [-5.044, 4.776, 13.427], [-1.32, 6.346, 14.221], [-11.678, 3.581, 14.45], [-7.616, 3.846, 14.768], [-3.817, 3.01, 15.523], [-12.451, 0.379, 15.278], [-9.409, 0.266, 15.504], [-6.5, 1.144, 15.718], [-0.75, 3.685, 15.775], [-3.171, 0.222, 16.587], [-9.838, 3.86, 16.754], [-12.684, 4.992, 18.021], [-5.937, 5.394, 17.868], [-1.084, 1.757, 18.363], [-7.827, 2.209, 18.261], [-11.494, 1.725, 17.992], [-2.438, 4.841, 18.705], [-4.536, 2.173, 18.806], [-9.233, 5.74, 18.973], [-7.751, 7.329, 21.699], [-6.664, 3.868, 21.138], [-11.674, 6.594, 21.013], [-10.06, 3.136, 20.652], [-1.143, 6.562, 21.429], [-13.364, 3.316, 21.019], [-4.504, 6.385, 21.193], [-2.917, 3.184, 21.553]]}}], "notes_on_the_results": {"notes": ["in cells 1 and 2 the two interfaces together are rich in the semiconductor's anions, as the search could choose among a face's endings and add atoms; a real contact with fewer to draw on could have another barrier", "at electron barriers under 0.12 eV the Fermi level is inside r²SCAN's own conduction band, whose electrons may hold the barrier up", "in all of its cells the two crystals have mixed, so the interface isn't abrupt: the barrier there is that of the mixed layer found, and not of the contact's own crystal and face, and the interface energy includes the heat of that reaction, as far as this thin cell and short search let it go", "the search could add or remove atoms at the chemical potentials given, as if from a reservoir, and the interface energy includes what that gained; had the two crystals been their only source, with pure elements left over, the same cells would give −1.80 J/m², or less if those elements reacted in turn", "in cell 1 the thin contact has sheared, changed its structure or lost its order, as most atoms in its middle have left its crystal's sites, and the interface energy includes what that gained", "the calculated gap is 0.2 to 0.4 eV narrower than the measured one"]}, "run_times": ["structure search with the learned potential PET-MAD, 4 runs (80 to 120 atoms): 390 to 735 s each on 16 vCPUs (AMD EPYC, Intel Xeon).", "r²SCAN relaxation in our DFT code, 2 runs (80 to 120 atoms): 229 to 253 s each on 16 vCPUs (AMD EPYC, Intel Xeon).", "r²SCAN single point in our DFT code (80 atoms): 611 s on 16 vCPUs (AMD EPYC).", "r²SCAN single point in our DFT code (120 atoms): 269 s on 16 vCPUs (Intel Xeon)."]}